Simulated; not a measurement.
{"formula": "HfO2", "space_group": "Pca2_1", "property": "point defect", "of": {"defect": "Be on Hf's site"}, "method": {"name": "DD-RSH-CAM supercell at one k-point, with the atoms relaxed from where r²SCAN left them after a search in PBEsol, and corrected for its size, with r²SCAN's changes of energy in a larger supercell of 192 atoms", "program": "VASP 6.6.1, with our DFT code for the band gap and the permittivities, and pydefect 0.10.1 for the correction", "known_error": "This sort of defect wasn't checked systematically, but donors' levels deeper than 0.1 eV were 0.4 eV from measured ones on average, and anion vacancies' 0.2 eV; those tests had no larger supercell and no relaxation in the hybrid. This method failed a later check on impurities of many sorts, though it would have passed without the cases in Ge. It missed 6 of 24 measured levels, and we allowed at most a fifth. With each missed one put at a band edge, it was off by 19% of the gap on average, and a guess of mid-gap by 28%. That leaves out 82 more, which it hadn't settled or hadn't been run for. Of the 17 in hosts other than Ge it missed 3, and was off by 14%, against that guess's 25%."}, "notes": ["Charges from +2 to −2 were calculated, in a supercell of 96 atoms whose images lie 10.5 Å apart. There, at one mean-value k-point, away from Γ, VASP relaxed 54 defect structures with PBEsol, and then, with r²SCAN, the best at each charge that the defect held. A relaxation stops, often at its first step in the second functional, once it is predicted to gain under 4 meV more in the first or 8 meV in the second, and that gain is counted. One that runs out of steps may have up to 50 meV left. The size correction (after Kumagai and Oba) uses a static permittivity of 19 to 24 by axis.", "VASP then relaxed the perfect cell and six of the defect's structures in DD-RSH-CAM, on the same lattice. The perfect cell's atoms moved by up to 0.05 Å, which gained 0.15 eV, and the defect's structures were given the same moves beforehand. The valence-band top is the perfect cell's highest level, moved by r²SCAN's step from its k-point to the true top. The gap of 7.19 eV is DD-RSH-CAM's by our DFT code on r²SCAN's structure, plus the 0.07 eV by which relaxing widened it at the cell's k-point. These values leave out spin–orbit coupling, which narrows the ground state's gap by 0.05 eV. DD-RSH-CAM's share of exact exchange falls from 100% at short range to 21% at long range, which is the inverse of the crystal's electronic permittivity, and is half way between at 0.3 Å. Where a band edge is made of d levels whose shell isn't full, DD-RSH-CAM's gap can be far too wide: by 1 to 3 eV in the monoxides from MnO to NiO (Liu et al., 2020, J. Phys.: Condens. Matter 32, 015502). In our tests it is 0.7 eV too wide in TiO₂, whose shell is empty, and in LiCoO₂, whose cobalt has no moment, it is 6.5 eV where HSE06 gives 4.2.", "This Be has no valence electron left to give once the defect's charge is −2, so at 0 and +2 the further holes are on the host's atoms. Only the nearest neighbours are listed, so longer bonds may be left out.", "The remaining notes are on the crystal's structure and ground state.", "The gap in r²SCAN is typically 20 to 30% too narrow, by our tests."], "caution": "Some of these results are doubtful; see the notes after them.", "structure": {"cell": {"a": 5.247, "b": 5.031, "c": 5.06}, "sites": [["Hf", "4a", 0.0325, 0.233, 0], ["O", "4a", 0.133, 0.43, 0.3602], ["O", "4a", 0.2321, 0.9611, 0.7499]], "relaxed_in": "r²SCAN", "starting_structure": "a calculated one from the Materials Project"}, "values": {"host_band_gap_eV": 7.19, "stable_charges": null, "transition_levels": [{"charges": "+2/+1", "above_valence_band_eV": null, "below_conduction_band_eV": null}, {"charges": "+1/0", "above_valence_band_eV": null, "below_conduction_band_eV": null}, {"charges": "0/-2", "above_valence_band_eV": 2.23, "below_conduction_band_eV": 4.96}]}, "ground_state": {"method": "r²SCAN", "program": "our DFT code", "energy_above_hull_meV_per_atom": 20, "magnetic_order": "none"}, "notes_on_the_results": {"notes": ["The study in r²SCAN has these doubts. At a charge of +1, but for the move of the valence-band top to HSE06's, holes are bound hardly more deeply than in the perfect crystal, if at all, and may lie on the host. So that charge isn't counted. Whether a charge more positive than 0 is stable isn't known, since that turns on an energy that this method can't give. The hybrid started only from its structures, so a level beside a charge of +1 isn't settled here either.", "With r²SCAN, VASP also relaxed the states that are stable or nearly so in a larger supercell, of 192 atoms whose images lie 14.3 Å apart, and corrected them likewise. That changed their energies by +0.05 eV at +2, +0.03 eV at +1, +0.03 eV at 0, −0.02 eV at −1 and +0.05 eV at −2. DD-RSH-CAM wasn't run in that cell, and its energies at those charges are given the same changes.", "As the Fermi level rises through the gap, the defect's charge seems to go from +2 to +1, then 0, then −2. (+2/+1) isn't settled, and came out 1.63 eV above the valence-band top and 5.55 eV below the conduction-band bottom. (+1/0) isn't settled, and came out 1.88 eV above the valence-band top and 5.30 eV below the conduction-band bottom. (0/−2) lies 2.23 eV above the valence-band top and 4.96 eV below the conduction-band bottom. It takes more than one electron at once (negative U), and there the charge −1 lies 0.24 eV higher.", "Counting from the valence-band top, the study from r²SCAN's energies, in HSE06's gap of 6.1 eV, has (+2/+1) at 0.67 eV; (+1/0) at 0.97 eV; (0/−2) at 1.41 eV. That puts (+2/+1) 5.41 eV, (+1/0) 5.11 eV and (0/−2) 4.67 eV below HSE06's conduction-band bottom. Not all of that study's levels are settled.", "At a charge of −2, it has 3 O at 1.55 to 1.59 Å, where Hf had 7 O at 2.03 to 2.29 Å (of which 4 O are now 2.95 to 3.41 Å away), and lies 1.1 Å off the site. At a charge of 0, it has 4 O at 1.61 to 1.77 Å, where Hf had 7 O at 2.03 to 2.29 Å (of which 3 O are now 2.52 to 3.11 Å away), and lies 0.8 Å off the site, and one O atom has moved 1.3 Å towards the defect's site, and two O have formed a bond of 1.46 Å. At a charge of +1, with one unpaired electron and 70% of the atoms' spin on one O, it has 4 O at 1.58 to 1.78 Å, where Hf had 7 O at 2.03 to 2.29 Å (of which 3 O are now 2.55 to 3.14 Å away), and lies 1.0 Å off the site, and one O atom has moved 1.5 Å towards the defect's site, and two O have formed a bond of 1.33 Å. At a charge of +2, it has 4 O at 1.60 to 1.74 Å, where Hf had 7 O at 2.03 to 2.29 Å (of which 3 O are now 2.46 to 2.65 Å away), and lies 1.0 Å off the site, and one O atom has moved 1.9 Å off its site, and two O have formed a bond of 1.42 Å.", "The defect's own relaxation in DD-RSH-CAM gained 0.27 eV at +2, 0.14 eV at +1, 0.10 eV at 0, 0.13 eV at −1 and 0.06 eV at −2.", "The following capture's numbers are only for information, and aren't settled, since one of its two states isn't counted as stable. At a charge of 0 the defect can capture an electron from the conduction-band bottom, which frees 4.71 eV. The atoms then move, by 8.5 amu^½ Å in mass-weighted distance, and give 4.40 eV to phonons, so the emission peaks at 0.31 eV. Of that relaxation, 0.29 eV is the correction for the cell's size, mostly for the ions' polarisation beyond it. The motion and its forces are only those within the cell. By the forces that set off that motion, the phonons' mean energy is 27 meV, and so the Huang–Rhys factor is 162. That makes the band 0.81 eV wide at half its height in the cold, and 1.17 eV at 300 K. The two states' parabolas cross 0.01 eV up, which is the classical barrier to capture without light. Any error in DD-RSH-CAM's gap passes into these energies. This capture is at the level (0/−1), 2.47 eV above the valence-band top and 4.71 eV below the conduction-band bottom. That isn't among the levels above, since the state at a charge of −1 misses being stable by 0.24 eV where it comes nearest. In that state, with one unpaired electron and 73% of the atoms' spin on one O, it has 4 O at 1.63 to 1.75 Å, where Hf had 7 O at 2.03 to 2.29 Å (of which 4 O are now 3.03 to 3.71 Å away), and lies 1.3 Å off the site.", "This defect has no settled list of stable charges in HSE06 or DD-RSH-CAM, so the functionals aren't compared on those, or on whether it has donor or acceptor levels. The one level that can be compared is (0/−2): r²SCAN, HSE06 and DD-RSH-CAM put it 23%, 25% and 31% of the way up their gaps, and differ by 8% of the gap. Levels that aren't settled in HSE06 or DD-RSH-CAM are left out of this comparison, and the functionals may differ more on those. These results aren't independent: each hybrid starts from r²SCAN's structures and spins and tries no other charge, and r²SCAN takes HSE06's band edges.", "Across a series of dopants on Hf's site in this crystal, r²SCAN, HSE06 and DD-RSH-CAM mostly agree on the trend of the levels that all three give as values. Among 10 dopants, 29 pairs of those levels have the same charges and lie at least 5% of the gap apart in some functional, and all three put 26 of these pairs in the same order. That leaves out any level that one of them doesn't settle, on which they may agree less. On whether a dopant can turn positive, negative, both or neither anywhere in the gap, they agree for 10 of the 10 whose stable charges all three give.", "The remaining notes are on the crystal's structure and ground state.", "The crystal lies 20 meV per atom above another structure of this formula, a measured one (COD 1528988) in space group P2_1/c."]}, "run_times": {"this_property": ["Our DFT code, r²SCAN DFPT permittivity and Born charges with their ground state (12 atoms, 96 k-points, further k-points of its own for the field's response): 10 s on 16 vCPUs (AMD EPYC).", "Our DFT code, RPA@r²SCAN dielectric matrix at one q-point with its ground state (12 atoms, 4 k-points, 1,199 empty bands, 150 eV screening cutoff): 20 s on 16 vCPUs (AMD EPYC).", "Our DFT code, DD-RSH-CAM single point (12 atoms, 36 k-points): 30 s on 16 vCPUs (AMD EPYC).", "Our DFT code, DD-RSH-CAM's screened stand-in single point with band energies (12 atoms, 36 k-points, bands at 10 k-points): 87 s on 16 vCPUs (AMD EPYC).", "Our DFT code, r²SCAN single point (12 atoms, 96 k-points): 13 s on 4 vCPUs (AMD EPYC).", "Our DFT code, HSE06 single point with band energies (12 atoms, 36 k-points, bands at 10 k-points): 60 s on 16 vCPUs (AMD EPYC).", "Our DFT code, r²SCAN single point with band energies (12 atoms, 128 k-points, bands at 4 k-points): 17 s on 4 vCPUs (AMD EPYC).", "Our DFT code, r²SCAN DFPT Γ-point phonons, permittivity and Born charges with their ground state (12 atoms, 96 k-points, further k-points of its own for the field's response): 32 s on 16 vCPUs (AMD EPYC).", "pydefect, finite-size charge corrections, 58 runs: 2 to 8 s each on 4 vCPUs, summing to 2.8 min.", "Its runs, timed or not, include those on the perfect crystal, and the semilocal search for the defect's structures."]}}